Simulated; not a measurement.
{"formula": "Mg5CdS6", "space_group": "C2/m", "property": "point defect", "of": {"defect": "Mg on Cd's site"}, "method": {"name": "DD-RSH-CAM supercell at one k-point, with the atoms held where r²SCAN left them after a search in PBEsol, and corrected for its size", "program": "VASP 6.6.1, with our DFT code for the band gap and the permittivities, and pydefect 0.10.1 for the correction", "known_error": "This sort of defect wasn't checked systematically, but donors' levels deeper than 0.1 eV were 0.4 eV from measured ones on average, and anion vacancies' 0.2 eV."}, "notes": ["Charges from +2 to −2 were calculated, in a supercell of 48 atoms whose images lie 9.8 Å apart. There, at one mean-value k-point, away from Γ, VASP relaxed 16 defect structures with PBEsol, and then, with r²SCAN, the best at each charge that the defect held. A relaxation stops, often at its first step in the second functional, once it is predicted to gain under 4 meV more in the first or 8 meV in the second, and that gain is counted. One that runs out of steps may have up to 50 meV left. The size correction (after Kumagai and Oba) uses a static permittivity of 16.6 to 16.9 by axis.", "An electron that might trap itself beside it wasn't sought. This Mg has no valence electron left to give once the defect's charge is 0, so at +2 the further holes are on the host's atoms. Only the nearest neighbours are listed, so longer bonds may be left out.", "The remaining notes are on the crystal's structure and ground state.", "The gap in r²SCAN is typically 20 to 30% too narrow, by our tests."], "caution": "Some of these results are doubtful; see the notes after them.", "values": {"host_band_gap_eV": 3.68, "stable_charges": [2, 0], "further_charges_may_be_stable": true, "transition_levels": [{"charges": "+2/0", "above_valence_band_eV": 0.23, "below_conduction_band_eV": 3.45}]}, "structure": {"cell": {"a": 6.436, "b": 11.143, "c": 6.434, "beta": 109.52}, "sites": [["Mg", "2a", 0, 0, 0], ["Mg", "4g", 0, 0.3349, 0], ["Mg", "4h", 0, 0.1674, 0.5], ["Cd", "2d", 0, 0.5, 0.5], ["S", "4i", 0.244, 0, 0.7561], ["S", "8j", 0.2448, 0.1704, 0.2466]], "relaxed_in": "r²SCAN", "starting_structure": "a calculated one from the Alexandria database"}, "ground_state": {"method": "r²SCAN", "program": "our DFT code", "energy_above_hull_meV_per_atom": 26, "magnetic_order": "none"}, "notes_on_the_results": {"notes": ["VASP then ran DD-RSH-CAM on two of the defect's structures and on the perfect cell, with the atoms held. Those are the states that were stable in r²SCAN or might become so, and the hybrid hasn't tested any other charge. The valence-band top is the perfect cell's highest level, moved by r²SCAN's step from its k-point to the true top, and the gap of 3.7 eV is DD-RSH-CAM's by our DFT code. DD-RSH-CAM's share of exact exchange falls from 100% at short range to 19% at long range, which is the inverse of the crystal's electronic permittivity, and is half way between at 0.4 Å.", "As the Fermi level rises through the gap, the defect's charge goes from +2 to 0. (+2/0) lies 0.23 eV above the valence-band top and 3.45 eV below the conduction-band bottom. It takes more than one electron at once, and there the charge +1 lies at most 0.23 eV higher (which is what a free hole adds to the charge of 0), so the size of any negative U isn't known. No negative state was found to be stable in the gap.", "Counting from the valence-band top, the study from r²SCAN's energies, in HSE06's gap of 3.1 eV, has no level in the gap.", "At a charge of 0, it has 6 S at 2.63 Å, where Cd had 6 S at 2.68 Å. At a charge of +2, it has 6 S at 2.42 to 2.69 Å, where Cd had 6 S at 2.68 Å, and lies 0.4 Å off the site, and 2 S atoms have moved 0.8 Å towards the defect's site, and two S have formed a bond of 2.19 Å.", "That near the valence-band top, and at so high a charge, (+2/0) may not lie in the gap at all, given the error of the correction for the cell's size."]}, "run_times": {"this_property": ["Our DFT code, r²SCAN DFPT permittivity and Born charges with their ground state (12 atoms, 80 k-points, further k-points of its own for the field's response): 27 s on 16 vCPUs (AMD EPYC).", "Our DFT code, RPA@r²SCAN dielectric matrix at one q-point with its ground state (12 atoms, 3 k-points, 907 empty bands, 150 eV screening cutoff): 17 s on 16 vCPUs (Intel Xeon).", "Our DFT code, DD-RSH-CAM single point (12 atoms, 36 k-points): 28 s on 16 vCPUs (AMD EPYC).", "Our DFT code, DD-RSH-CAM's screened stand-in single point with band energies (12 atoms, 36 k-points, bands at 3 k-points): 78 s on 16 vCPUs (AMD EPYC).", "Our DFT code, r²SCAN single point (12 atoms, 36 k-points): 10 s on 4 vCPUs (AMD EPYC).", "Our DFT code, HSE06 single point with band energies (12 atoms, 36 k-points, bands at 3 k-points): 44 s on 16 vCPUs (AMD EPYC).", "Our DFT code, r²SCAN single point with band energies (12 atoms, 100 k-points, bands at 4 k-points): 17 s on 4 vCPUs (AMD EPYC).", "Our DFT code, r²SCAN DFPT Γ-point phonons, permittivity and Born charges with their ground state (12 atoms, 80 k-points, further k-points of its own for the field's response): 46 s on 16 vCPUs (AMD EPYC).", "pydefect, finite-size charge corrections, 16 runs: 2 to 3 s each on 4 vCPUs (AMD EPYC), summing to 45 s.", "Its runs, timed or not, include those on the perfect crystal, and the semilocal search for the defect's structures."]}}